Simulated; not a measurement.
{"formula": "Hf2BC", "space_group": "Cmcm", "property": "orbital make-up of the electronic states", "method": {"name": "r²SCAN, with Löwdin's projections of the states", "program": "our DFT code", "known_error": "In our tests on 61 crystals, our DFT code and VASP agreed within 0.05 eV on a centre and 1 point on a share nine times in ten, but another choice of orbitals often changes a share by 10 to 60% of itself, and typically moves a centre by 0.1 eV, or by 0.3 for an early metal's d and 0.7 for a metal's p."}, "notes": ["Our DFT code projects the states on free atoms' orbitals, made orthogonal by Löwdin's method, and our own script averages over energy, so counts and shares are approximate.", "A shell's centre is the mean energy of the middle 80% of its filled states, over all its element's atoms, and its marks are the means around their 10% and 90% points. Its count includes its share of the bonds, so a formally empty shell has one too.", "Energies are from the Fermi level, and states are counted down to −17 eV. A shell may have gaps between its marks, so its centre is a mean and needn't be a level. Weight in a distant band can pull a mark far out, and the centre too.", "Densities of states are of both spins, and are converged to about 5%, except beside narrow peaks and in dips. Those at the Fermi level are averaged over about 0.1 eV, so beside a steep edge they take in its tail.", "The rest of the states lies in shells that aren't named, such as most elements' outer s, or in no orbital, as between the atoms. Most metals' empty p shells aren't projected on, so their neighbours' counts and shares take in part of that weight.", "These states are calculated without spin–orbit coupling, which would split Hf 5d."], "structure": {"cell": {"a": 3.38, "b": 18.81, "c": 3.232}, "sites": [["Hf", "4c", 0, 0.07, 0.25], ["Hf", "4c", 0, 0.3085, 0.25], ["B", "4c", 0, 0.4736, 0.25], ["C", "4c", 0, 0.1888, 0.25]], "relaxed_in": "r²SCAN", "starting_structure": "a calculated one from the Alexandria database"}, "values": {"filled_shells": {"Hf 5d": {"electrons_per_atom": 2.9, "centre_eV": null, "lower_mark_eV": null, "upper_mark_eV": -0.6}, "B 2p": {"electrons_per_atom": 2.6, "centre_eV": -3.48, "lower_mark_eV": null, "upper_mark_eV": -1.4}, "C 2p": {"electrons_per_atom": 3.4, "centre_eV": -3.11, "lower_mark_eV": -5.0, "upper_mark_eV": -1.6}}, "states_at_the_fermi_level_per_eV_per_atom": 0.27, "mean_states_per_eV_per_atom_in_ranges_from_the_fermi_level": {"−1.5 to 0 eV": 0.29, "−0.3 to 0 eV": 0.29, "0 to 0.3 eV": 0.25, "0 to 1.5 eV": 0.23}, "shares_at_the_fermi_level_percent": {"Hf 5d": 76, "C 2p": 11, "B 2p": 9, "the rest": 4}, "states_at_the_fermi_level_per_eV_per_atom_of_its_element": {"Hf 5d": 0.42, "B 2p": 0.095, "C 2p": 0.12}}, "ground_state": {"method": "r²SCAN", "program": "our DFT code", "energy_above_hull_meV_per_atom": 45, "magnetic_order": "none"}, "notes_on_the_results": {"notes": ["Part of Hf 5d lies far down, among the s bands, which pull its lower mark down to −8.7 eV, and can pull its centre too, which comes out at −3.15 eV, so neither is given as a value.", "Part of B 2p lies far down, among the s bands, which pull its lower mark down to −7.7 eV, so that isn't given as a value.", "Within 1.5 eV of the Fermi level the density of states, per eV and atom and averaged over about 0.1 eV, is highest (0.56) at the lower end of that range. Within 1.5 eV of the Fermi level it is lowest (0.16) at +0.85 eV."]}, "run_times": {"this_property": ["Our DFT code, r²SCAN single point with density of states (8 atoms, 11×11×11 k-mesh, 20×20×20 k-mesh for the density of states): 50 s on 16 vCPUs (AMD EPYC)."]}}